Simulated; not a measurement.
{"film": "amorphous In–Ga–Zn oxide (In:Ga:Zn = 2:2:1)", "defect": "one added H", "method": "Plane-wave PAW DFT in VASP 6.6.1, with the potentials In_d, Ga_d_GW, Zn, O and H, at 450 eV, in a periodic amorphous cell of about 72 metal atoms, made self-consistent at the one k-point (¼, ¼, ¼). Each run begins with a rough one in PBEsol, which in a charged cell gives a BRMIX warning, as it starts from neutral atoms. Every run is a single point at a structure that r²SCAN relaxed in our DFT code, in a cell that a learned potential had quenched. A defect's structure is a minimum from a search about one site. It needn't be the lowest there, nor its charge the stable one. The cell has one defect for about 100 O, and a uniform background cancels any charge. Its O are matched to the perfect film's by the least movement, which also names any vacant site, and a distance from the defect is from the nearest of that site and its H. r²SCAN and LAK are meta-GGAs, and HSE06 is a screened hybrid. A quadrupole coupling, as NMR sees it, is C_Q = eQV_zz/h, where V_zz is the largest principal value in size of the electric field gradient at the nucleus, with the atoms at rest and no spin. η is that tensor's asymmetry, from 0 to 1, and near 1 the sign of C_Q means little. Q is 2.85783 for ²H, −25.58 for ¹⁷O, 772 for ¹¹⁵In, 107 for ⁷¹Ga and 122 for ⁶⁷Zn, in mb (Pyykkö, Mol. Phys. 116, 1328, 2018), the last good to 8%. The cores are frozen, so their polarisation is left out. The atoms described are any H, any hydroxyl's O, the nearest metal to any H on metal and, where electrons are trapped, the nearby metal or pair of metals whose spheres gain most s electrons in r²SCAN. Beside an H, those must also match the metals that hold the electrons in our DFT code. If that leaves no O or no metal, the most changed one is added, which is that within 4 Å whose 1s level the defect moves most, up or down. In, Ga and Zn count as bonded to O within 2.65, 2.35 and 2.5 Å, and to H within 2.45, 2.2 and 2.25, and H to O within 1.3.", "film's_making": "The film is modelled by 8 cubic, periodic and stoichiometric cells of 168 atoms, with no surface and no hydrogen of their own. A learned potential cooled each from a melt, at 10 K/ps from 1,900 to 700 K, at no pressure. r²SCAN relaxed the cells to zero pressure, though a cube keeps a shear stress of about 1 GPa, and aged them: it put a vacancy (neutral, and +2) or a proton at each O, or a hydride beside each metal atom, relaxed, undid that and relaxed again, and kept any form that was over 0.04 eV lower with no O–O or metal–metal bond. A wider search can still find lower ones. A sputtered or ALD film isn't made so, and its structure may differ.", "known_errors": "Against PySCF's r²SCAN with all electrons in 11 small molecules, the gradients at In, Ga and Zn were on average 10 to 12% too small with the usual potentials, and 2 to 4% with semicore ones, which free the next s and p shells. With either they were about 4% too small at O, and 3% too large at H. In four cells of amorphous InGaZnO₄, semicore potentials raised In's by 10%, Ga's by 9% and Zn's by 4%. No value here is corrected for that. In five defects' cells with the usual potentials, a cutoff of 600 eV or four k-points moved an element's in r²SCAN by under 1% on average. No larger cell was tried, and no second code has repeated a film.", "lab_check": "Against seven measured couplings of Zn, Ga and O in crystalline oxides and hydroxides, r²SCAN's median miss was 20%, which misses our bar of 15%, LAK's 20% and HSE06's 18%. r²SCAN's were 20 to 26% too small at three Ga, 43% at the one Zn, and up to 17% too large at three O. With semicore potentials, which we tried afterwards, its median miss was 18%. We found none at In or H, or in a film.", "series": "Quadrupole couplings: added H atoms in amorphous In–Ga–Zn oxide (In:Ga:Zn = 2:2:1)", "cell": {"name": "cell 5, site 118", "atoms_with_no_defect": "In28 Ga28 Zn14 O98", "side_Å": 12.82, "film's_density_g/cm³": 5.88}, "charge": "−1", "hydrogen_is": "a hydroxyl", "atoms_within_4_Å_of_the_defect_or_described_below,_by_their_numbers_in_this_cell,_xyz_in_Å": "H 168: 0.00 0.00 0.00; O 161: -0.37 0.65 0.63; O 153: 0.43 -1.07 -1.34; O 137: 2.10 0.87 0.01; Ga 47: -1.47 -1.27 -1.26; In 23: 1.43 0.20 1.89; In 17: 1.27 0.83 -1.90; O 118: -1.77 -1.66 0.52; Zn 69: -1.76 1.75 -0.28; Ga 41: -1.72 -0.33 1.82; O 138: -2.07 0.42 -1.71; O 165: -0.32 -0.64 2.97; Ga 50: 1.82 -2.32 -1.38; O 72: -0.12 2.27 -2.38; O 157: -2.46 1.43 1.69; Zn 66: -0.92 -3.29 1.18; O 121: 2.23 -3.24 0.19; Zn 64: 3.19 2.40 -0.09; In 26: 2.57 -2.40 2.19", "about_this_form": ["A wider search in r²SCAN has since found a lower form at this site and charge.", "In r²SCAN this form's highest filled level lies over the conduction edge or within 0.3 eV of it, so in a larger cell the band may take its electrons.", "Its H is bonded as at charge +1, and metals nearby trap the two further electrons. Except in Ga-rich films with no In, such forms nearly always lie over their site's form at +1 in HSE06, even with the Fermi level at the conduction edge."], "nuclei": [{"nucleus": "²H of atom 168", "is": "a hydroxyl's H", "neighbours_(and_how_many_O_each_metal_has)": "nearest O at 0.977 and 1.77 Å; its O has Zn at 1.99 Å (4 O), Ga at 2.05 Å (5 O), In at 2.24 Å (4 O)", "C_Q_MHz": {"r²SCAN": 0.238, "LAK": 0.236, "HSE06": 0.24}, "η": {"r²SCAN": 0.05, "LAK": 0.05, "HSE06": 0.05}}, {"nucleus": "¹⁷O of atom 161", "is": "a hydroxyl's O", "neighbours_(and_how_many_O_each_metal_has)": "Zn at 1.99 Å (4 O), Ga at 2.05 Å (5 O), In at 2.24 Å (4 O); H at 0.977 Å", "from_the_defect_Å": 0.98, "in_the_perfect_film": "Zn at 2.04 Å (4 O), In at 2.08 Å (5 O), Zn at 2.15 Å (4 O), In at 2.15 Å (5 O)", "moved_from_there_Å": 1.76, "in_the_perfect_film_in_r²SCAN": {"C_Q_MHz": 4.06, "η": 0.26}, "C_Q_MHz": {"r²SCAN": -5.39, "LAK": -5.75, "HSE06": -5.38}, "η": {"r²SCAN": 0.71, "LAK": 0.62, "HSE06": 0.72}}, {"nucleus": "¹¹⁵In of atom 23", "is": "a metal with a share of the trapped electrons", "neighbours": "O at 2.11, 2.19, 2.22 and 2.24 Å; nearest metal In at 2.86 Å", "from_the_defect_Å": 2.38, "in_the_perfect_film": "O at 2.04, 2.05, 2.08, 2.14 and 2.43 Å; nearest metal Ga at 3.04 Å", "moved_from_there_Å": 0.72, "s_electrons_gained_in_r²SCAN": 0.13, "in_the_perfect_film_in_r²SCAN": {"C_Q_MHz": 231, "η": 0.97}, "C_Q_MHz": {"r²SCAN": 245, "LAK": 253, "HSE06": 264}, "η": {"r²SCAN": 0.26, "LAK": 0.2, "HSE06": 0.24}}, {"nucleus": "¹¹⁵In of atom 26", "is": "a metal with a share of the trapped electrons", "neighbours": "O at 2.18, 2.19, 2.22, 2.25 and 2.32 Å; nearest metal In at 2.86 Å", "from_the_defect_Å": 4.14, "in_the_perfect_film": "O at 2.09, 2.15, 2.17, 2.21, 2.26 and 2.27 Å; nearest metal In at 3.09 Å", "moved_from_there_Å": 0.05, "s_electrons_gained_in_r²SCAN": 0.09, "in_the_perfect_film_in_r²SCAN": {"C_Q_MHz": 157, "η": 0.51}, "C_Q_MHz": {"r²SCAN": -122, "LAK": -139, "HSE06": -138}, "η": {"r²SCAN": 0.76, "LAK": 0.65, "HSE06": 0.71}}], "other_atoms_within_4_Å": {"columns": "the atom (and its neighbours), its distance from the defect in Å, C_Q in MHz in the perfect film in r²SCAN, the same here in r²SCAN, LAK and HSE06, and η here in r²SCAN", "rows": ["O 153 (InGa2) 1.77 5.69 4.96 4.66 5.17 0.54", "O 137 (In2Zn) 2.28 4.29 5.07 4.67 5.19 0.88", "Ga 47 (4 O) 2.32 15.2 17.1 17.1 17.6 0.47", "In 17 (5 O) 2.44 163 154 152 165 0.93", "O 118 (Ga2Zn) 2.48 5.57 5.48 5.17 5.61 0.45", "Zn 69 (4 O) 2.50 20.3 30.7 31.2 31.2 0.82", "Ga 41 (5 O) 2.52 3.3 7.3 7.6 7.8 0.21", "O 138 (InGaZn) 2.72 3.97 3.10 2.93 3.21 0.95", "O 165 (In2Ga) 3.05 4.85 3.44 3.19 3.61 0.51", "Ga 50 (4 O) 3.25 -7.0 -7.9 -7.8 -8.1 0.49", "O 72 (In2Ga) 3.29 5.65 5.98 5.68 6.19 0.16", "O 157 (InGa2Zn) 3.31 2.95 -2.36 -2.32 -2.37 0.59", "Zn 66 (4 O) 3.61 11.4 12.0 12.3 12.3 0.38", "O 121 (InGa2) 3.94 5.47 5.70 5.35 5.90 0.16", "Zn 64 (4 O) 4.00 -20.4 -23.6 -23.9 -24.5 0.81"]}, "run_times": ["r²SCAN ground state, with core levels and field gradients, in VASP, 2 runs (168 to 169 atoms): 591 to 689 s each on 16 vCPUs (AMD EPYC, Intel Xeon).", "LAK ground state, with core levels and field gradients, in VASP (169 atoms): 942 s on 16 vCPUs (AMD EPYC).", "HSE06 ground state, with core levels and field gradients, in VASP (169 atoms): 2,859 s on 16 vCPUs (Intel Xeon)."]}